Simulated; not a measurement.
{"title": "Electromigration: the electrons' wind on dissolved Ga as it jumps into a vacancy of Mo", "method": "Plane-wave PAW DFT, at 570 eV with a Fermi–Dirac smearing of 0.1 eV and no spin–orbit coupling, in a cell of 64 sites at the cold lattice. r²SCAN relaxed this named jump's ends, from shaken starts, and its path, by a nudged elastic band of five images, and searched its start and top for lower electronic states. Other routes through the crystal weren't searched here. On a spline through that band, and with no further relaxation, 9 images (half of them by symmetry) gave self-consistent Hamiltonians on 5×5×5 k-points, which the program projected on s, p and d orbitals on 2×2×2. The highest energy is that of a parabola through the top three. The wind is from our own script, and not from that program. It sets each Hamiltonian into the infinite crystal, solves for the scattered waves at the Fermi level (broadened by 0.06 eV) to all orders, fills them as a current would with one relaxation time for all, and sums their work on the atom and its yielding neighbours. Between images it interpolates the Hamiltonians by a cubic, and takes more points of that wherever the force peaks. PBEsol, RPBE and LAK take the same path, scaled to each one's own volume of the crystal, and start from the same spin state. This is a jump in the bulk, whereas atoms in a thin line mostly move along its boundaries and faces. LAK's energies aren't given.", "our tests": "From cells of 64 sites to ones of 108 or 125, r²SCAN's K changed by 1 to 11% for the own atoms of Al, Cu and Mo, by 9 µΩ·cm (over half of a value near zero) for Rh's, and by 40% for Ni in NiAl. From about 100 sites to twice as many, it changed by 7% for that jump and by 4% for one of Al in CuAl2. Twice as many images changed it by 2% or less for Mn in Cu and Nb in Al3Nb, by 3 and 12 µΩ·cm (17% and nearly all, of values near zero) for Ir in IrAl and Rh in RhSi, and by 6 to 48% for Co in Cu, Rh, Ir, W and Co2Si, whose electronic state seems to switch on the way. A band of 11 images changed it by at most 5% in five crooked jumps, and twice the broadening raised Mo's by 11%. On unrelaxed jumps in PBEsol, a rough second route through the program's own linear response gave the force at the top within about 15% in Cu and Al and 35% in Mo. The single relaxation time is untested, and matters most where electrons and holes nearly cancel.", "lab check": "This method missed its lab check. Against 14 firmly measured effective charges times resistivities, nearly all in noble or simple metals, the main method had the wrong sign in 1 (sodium, whose cold cell distorted), and erred by a factor of 1.7 on average, with a wrong sign counted as tenfold. Against 14 less certain ones it had the wrong sign in 4, and the factor was 3.3. In transition metals its sign was wrong in 3 of 4. Most measurements include the direct force, and laboratories differ severalfold. We found none for Ru, Mo, Rh, Ir, W or a compound.", "host": {"formula": "Mo", "structure": "bcc", "space group": "Im-3m (229)", "a, b and c in r²SCAN, Å": [3.151, 3.151, 3.151]}, "jump": {"sites": "from the Mo site to another", "length, Å": 2.73, "in units of a, b and c": [0.5, 0.5, 0.5]}, "result": {"about": "K is the current's work over the whole jump, divided by the jump's length, the charge e and the current density. It's negative where the atom is pushed along the electrons' flow, towards the anode, and K over the metal's resistivity is the wind's part of this jump's effective charge Z*. The field's direct force isn't in it. An element's measured Z* combines all the jumps that carry it through the crystal, and a solute's also has the flow of vacancies around it.", "the wind's coefficient K, in µΩ·cm, for a current along the jump": {"r²SCAN": 40, "PBEsol": 39, "RPBE": 40, "LAK": 41}, "K with the Fermi level 0.05 eV lower and higher, in r²SCAN": [40, 40], "direction": "As calculated, with the current along the jump, the wind pushes it against the electrons' flow in each method, and their range is 5% of their mean. K's real sign may be the opposite, since this method often had the wrong sign against the few, uncertain measurements in transition metals.", "the size of its mean force at 10 MA/cm², in r²SCAN, eV/µm": 0.04, "the highest energy over the start, with no current, eV": {"r²SCAN": 0.44, "PBEsol": 0.37, "RPBE": 0.33}, "rates": {"about": "The common logarithm of (kT/h) exp(−E/kT), per second, for this jump once the vacancy is there, with the highest energy as E. The prefactor is assumed, so it may be a power of ten or two off. In our tests, larger cells changed such barriers by up to 7%, or by up to about 2.5 powers of ten at 105 °C.", "105 °C": {"r²SCAN": 7.0, "PBEsol": 8.0, "RPBE": 8.5}, "400 °C": {"r²SCAN": 9.9, "PBEsol": 10.4, "RPBE": 10.7}}}, "along the path, in r²SCAN": {"the atom's progress along the jump at each image, Å": [0.17, 0.46, 0.76, 1.06, 1.36, 1.67, 1.97, 2.26, 2.56], "energy at each image, eV": [0.0, 0.08, 0.25, 0.39, 0.44, 0.39, 0.25, 0.08, 0.0], "K in each stretch between images, µΩ·cm": [81, 46, 29, 27, 27, 29, 47, 81], "its nearest atoms in r²SCAN, Å": {"at the start": ["3 Mo at 2.72", "3 Mo at 2.79", "1 Mo at 2.92", "3 Mo at 3.01", "3 Mo at 3.21"], "at the top": ["6 Mo at 2.64"]}, "the whole defect's resistivity, µΩ·cm per at.%": {"by our script, with Ziman's formula, along the jump": {"at the start": 10.6, "at the middle image": 10.0}, "at the start, as a mean over directions": {"by that formula": 13.0, "by the program's own solver, in r²SCAN": 11.6}}}, "series": ["The electrons' wind on dissolved Ga in conductors for wiring", "The electrons' wind on atoms that jump 2.73 Å into a vacancy of Mo"], "structures, in r²SCAN": {"crystal": {"primitive vectors, Å": [[-1.5755, 1.5755, 1.5755], [1.5755, -1.5755, 1.5755], [1.5755, 1.5755, -1.5755]], "atoms, Å": ["Mo 0 0 0"], "supercell, in primitive vectors": [[4, 0, 0], [0, 4, 0], [0, 0, 4]]}, "the jump's two sites, Å": [[0.0, 0.0, 0.0], [1.5755, 1.5755, 1.5755]], "the atom and its nearest at the start, from its first site": ["Ga 0.096 0.095 0.097", "Mo 1.603 -1.589 1.603", "Mo -1.588 1.602 1.602", "Mo 1.602 1.603 -1.588", "Mo 1.581 -1.572 -1.571", "Mo -1.571 1.581 -1.572", "Mo -1.572 -1.574 1.58", "Mo -1.592 -1.591 -1.592", "Mo 3.102 0.018 0.018", "Mo 0.019 0.017 3.104", "Mo 0.017 3.103 0.016", "Mo -0.004 -3.112 -0.004", "Mo -3.113 -0.003 -0.005", "Mo -0.003 -0.003 -3.113", "Mo 0.008 3.14 3.139", "Mo 3.141 0.008 3.14", "Mo 3.14 3.142 0.009"], "the atom and its nearest at the top, from its first site": ["Ga 0.787 0.788 0.788", "Mo 1.601 -1.591 1.602", "Mo 3.166 -0.025 -0.026", "Mo -1.591 1.601 1.601", "Mo -0.026 3.166 -0.027", "Mo 1.602 1.602 -1.592", "Mo -0.026 -0.027 3.168", "Mo 0.013 3.131 3.129", "Mo 1.563 -1.555 -1.554", "Mo -1.556 1.564 -1.555", "Mo -1.555 -1.558 1.563", "Mo 3.131 0.012 3.131", "Mo 3.131 3.133 0.013", "Mo -3.115 -0.002 -0.004", "Mo 1.578 1.578 4.69", "Mo -0.002 -3.115 -0.002", "Mo -0.003 -0.002 -3.115", "Mo 4.69 1.577 1.579", "Mo 1.578 4.69 1.578", "Mo -1.577 -1.576 -1.578", "Mo 3.153 3.152 3.154"]}, "run_times": ["r²SCAN relaxation of the perfect crystal (1 atoms): 5 s on 8 vCPUs (AMD EPYC).", "r²SCAN relaxations and nudged elastic band in the DFT code (63 atoms): 4,792 s on 16 vCPUs (Intel Xeon 6975P-C).", "r²SCAN single points along a jump, with their models in local orbitals, in the DFT code (63 atoms): 580 s on 16 vCPUs (AMD EPYC).", "PBEsol stresses of the perfect crystal, for its volume, in the DFT code (1 atoms): 10 s on 8 vCPUs (AMD EPYC).", "PBEsol single points along a jump, with their models in local orbitals, in the DFT code (63 atoms): 1,538 s on 16 vCPUs (Intel Xeon).", "RPBE stresses of the perfect crystal, for its volume, in the DFT code (1 atoms): 6 s on 8 vCPUs (AMD EPYC).", "RPBE single points along a jump, with their models in local orbitals, in the DFT code (63 atoms): 472 s on 16 vCPUs (AMD EPYC).", "LAK stresses of the perfect crystal, for its volume, in the DFT code (1 atoms): 7 s on 8 vCPUs (AMD EPYC).", "LAK single points along a jump, with their models in local orbitals, in the DFT code (63 atoms): 1,706 s on 16 vCPUs (Intel Xeon).", "r²SCAN residual resistivity in the DFT code (63 atoms): 189 s on 16 vCPUs (Intel Xeon)."]}